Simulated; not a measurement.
{"conductor": "Cu (fcc)", "boundary": "Σ5 (001) twist boundary", "disorientation_deg": 36.9, "guest": "Al", "series": ["The resistance that guests add to the Σ5 (001) twist boundary of Cu (fcc)", "The resistance that Al adds to conductors' grain boundaries"], "method": "Landauer transmission at zero bias between two semi-infinite perfect crystals, from plane-wave PAW DFT in our DFT code, in r²SCAN, PBEsol and LAK (the meta-GGA of Lebeda, Aschebrock and Kümmel), all on one structure. The junction's potential comes from a slab of 140 atoms, with about 15 Å or more of each crystal, k-points that span 38 Å or more, a Gaussian smearing of 0.1 eV and no search for lower electronic states. Each crystal's potential comes from a bulk run of its own. The plane waves fade out smoothly around 450 eV in r²SCAN, 360 eV in PBEsol and 570 eV in LAK. The conductance per area, G, is averaged over the electrons' energies at 300 K, with the atoms at rest, and is summed over 1,136 inequivalent k-points in r²SCAN, which the program refined. With G₁ and G₂ the perfect crystals' ballistic conductances, the specific resistance is 1/G − (1/G₁ + 1/G₂)/2, a formula that takes the arriving electrons' directions to be randomised. 1 fΩ m² is 10⁻¹⁵ Ω m². Those sizes and methods are of the cell with 3.13 guests per nm². The clean boundary has the same cutoffs, in its own repeat.", "structure_found_by": "The clean boundary is flat, ordered and at 0 K. 11,328 trials on interatomic potentials, ranked by the learned potential PET-MAD, proposed its forms. r²SCAN relaxed the best in a periodic bicrystal, whose boundaries are about 14 Å apart, and this is the lowest that ended soundly, or the simplest that ties with it. It was then set between two perfect crystals at r²SCAN's lattice, which were held at the offset of that bicrystal's grains, and r²SCAN relaxed the 22 Å between them again, in a slab with about 7 Å or more of each. At 1.56 guests per nm², a learned potential proposed the guest's sites, r²SCAN relaxed 7 of them, and the lowest sound one was taken. Each denser cell starts from that site in a smaller repeat, with no new search, so it needn't be the lowest form at its coverage, and whether it would form wasn't calculated. Every cell was relaxed as a bicrystal with guests at one of its two boundaries, whose grains could part and slide, and then between perfect crystals as the clean one was. The guests are an ordered array, and not a random one. The dilute guest had no moment over 0.1 μB, so no cell has spin.", "tests": "On 15 ordered grain boundaries in 11 conductors, 25 Å of each crystal in the slab changed the resistance by at most 0.5%. Relaxing a region about 10 Å thicker around each of those boundaries changed its resistance by at most 2%. As a second code, SIESTA with TBtrans repeated 200 of our smaller ordered boundaries in PBEsol, on the same structures and by the same formula. Of those, 95 had a guest, and 183 were drawn at random. It gave no result on 2 more. Our DFT code's whole resistance differed from SIESTA's by a median 1.3%, and by at most 20%. In seven null tests, in which the guest was the host's own atom in a shaken supercell, the resistance came within 1.5% of the clean boundary's, and our margin for a real change is twice that. Without the refined run, what the guests add in the main method moved by a median 0.2% of the clean boundary's resistance, and by at most 3%, in 51 cells of 19 cases. A null test at copper's coherent twin was then 3.6% off, so without that run the margin is 7% at a boundary that reflects under a tenth.", "lab_check": "We found no usable measurement of what a known amount of an impurity adds to a boundary's resistance. On elemental metals' clean boundaries this method missed its lab check, as in earlier studies, since real polycrystals resisted up to several times as much.", "the_dilute_site": {"about": "In r²SCAN, PBEsol and RPBE, on r²SCAN's structures, scaled to each method's lattice, at a fixed length and at 0 K. A negative energy favours the boundary over the guest's lowest site in the bulk. In 20 tests, twice the area moved such an energy by about 0.04 eV on average (3 to 6% of the mean size), and by 0.2 eV at most. The lab check above isn't of these energies.", "sort": "in place of Cu", "distance_from_the_boundary's_plane_A": 0.89, "segregation_energy_eV": {"r²SCAN": -0.1, "PBEsol": -0.13, "RPBE": -0.05}}, "by_coverage": [{"guests_per_nm2": 1.56, "guests'_spacing_along_their_rows_and_between_those_A": [8.0, 8.0], "doubts": ["Some of these results are doubtful; see the notes after them."], "results": {"r²SCAN": {"specific_resistance_fOhm_m2": 0.168, "conductance_per_fOhm_m2": 0.933, "perfect_crystal's_ballistic_conductance_per_fOhm_m2": 1.11, "percent_of_channels_reflected": 15.7, "percent_that_must_reflect_for_want_of_a_channel_at_the_same_wavevector_of_this_cell": 2.0, "program's_estimate_of_the_k_sum's_error_in_the_conductance_percent": 0.2}, "PBEsol": {"specific_resistance_fOhm_m2": 0.168, "conductance_per_fOhm_m2": 0.9353, "perfect_crystal's_ballistic_conductance_per_fOhm_m2": 1.11, "percent_of_channels_reflected": 15.7, "percent_that_must_reflect_for_want_of_a_channel_at_the_same_wavevector_of_this_cell": 2.0, "program's_estimate_of_the_k_sum's_error_in_the_conductance_percent": 0.2}, "LAK": {"specific_resistance_fOhm_m2": 0.17, "conductance_per_fOhm_m2": 0.9293, "perfect_crystal's_ballistic_conductance_per_fOhm_m2": 1.1, "percent_of_channels_reflected": 15.8, "percent_that_must_reflect_for_want_of_a_channel_at_the_same_wavevector_of_this_cell": 2.0, "program's_estimate_of_the_k_sum's_error_in_the_conductance_percent": 0.2}}, "clean_boundary's_specific_resistance_fOhm_m2": {"r²SCAN": 0.158, "PBEsol": 0.16, "LAK": 0.156}, "added_resistance_fOhm_m2": {"r²SCAN": 0.01, "PBEsol": 0.008, "LAK": 0.014}, "added_as_percent_of_the_clean": {"r²SCAN": 6, "PBEsol": 5, "LAK": 9}, "agreement": "All 3 methods with a value have it raise the resistance, by 5% to 9%.", "in_r²SCAN": {"guest's_neighbours_within_1.25_times_its_shortest_bonds_A": {"Cu": [2.62, 2.63, 2.63, 2.63, 2.63, 2.63, 2.63, 2.64, 2.64, 2.64, 2.64, 2.65]}, "widening_over_the_clean_boundary_A": 0.04, "grains'_slide_from_the_start_A": 0.05, "largest_change_in_a_distance_under_3.5_A_from_the_start_A": 0.04, "guest's_Bader_charge_e": 1.48}, "notes_on_the_results": {"doubts": ["In r²SCAN and PBEsol and LAK this cell or the clean one lacks the second, refined self-consistent run, so their difference is less sure."]}}, {"guests_per_nm2": 3.13, "guests'_spacing_along_their_rows_and_between_those_A": [5.7, 5.7], "doubts": ["Some of these results are doubtful; see the notes after them."], "results": {"r²SCAN": {"specific_resistance_fOhm_m2": 0.198, "conductance_per_fOhm_m2": 0.9081, "perfect_crystal's_ballistic_conductance_per_fOhm_m2": 1.11, "percent_of_channels_reflected": 18.0, "percent_that_must_reflect_for_want_of_a_channel_at_the_same_wavevector_of_this_cell": 5.0, "program's_estimate_of_the_k_sum's_error_in_the_conductance_percent": 0.3}, "PBEsol": {"specific_resistance_fOhm_m2": 0.197, "conductance_per_fOhm_m2": 0.9115, "perfect_crystal's_ballistic_conductance_per_fOhm_m2": 1.11, "percent_of_channels_reflected": 17.9, "percent_that_must_reflect_for_want_of_a_channel_at_the_same_wavevector_of_this_cell": 5.0, "program's_estimate_of_the_k_sum's_error_in_the_conductance_percent": 0.3}, "LAK": {"specific_resistance_fOhm_m2": 0.202, "conductance_per_fOhm_m2": 0.9029, "perfect_crystal's_ballistic_conductance_per_fOhm_m2": 1.1, "percent_of_channels_reflected": 18.2, "percent_that_must_reflect_for_want_of_a_channel_at_the_same_wavevector_of_this_cell": 5.0, "program's_estimate_of_the_k_sum's_error_in_the_conductance_percent": 0.3}}, "clean_boundary's_specific_resistance_fOhm_m2": {"r²SCAN": 0.158, "PBEsol": 0.16, "LAK": 0.156}, "added_resistance_fOhm_m2": {"r²SCAN": 0.04, "PBEsol": 0.036, "LAK": 0.045}, "added_as_percent_of_the_clean": {"r²SCAN": 25, "PBEsol": 23, "LAK": 29}, "agreement": "All 3 methods with a value have it raise the resistance, by 23% to 29%.", "in_r²SCAN": {"guest's_neighbours_within_1.25_times_its_shortest_bonds_A": {"Cu": [2.63, 2.63, 2.63, 2.63, 2.64, 2.64, 2.64, 2.64, 2.64, 2.64, 2.64, 2.65]}, "widening_over_the_clean_boundary_A": 0.06, "grains'_slide_from_the_start_A": 0.01, "largest_change_in_a_distance_under_3.5_A_from_the_start_A": 0.06, "guest's_Bader_charge_e": 1.47}, "notes_on_the_results": {"doubts": ["In r²SCAN and PBEsol and LAK this cell or the clean one lacks the second, refined self-consistent run, so their difference is less sure."]}}], "the_boundary": {"about": "In r²SCAN, for the clean boundary in the periodic bicrystal. A bond joins atoms within 3.05 Å. An atom is disturbed if its neighbours lie, as a root mean square, over a tenth of the shortest bond from their places in either grain.", "lattice_constants_A": [3.576, 3.576, 3.576], "energy_J_m2": 0.824, "excess_volume_A3_per_A2": 0.3, "repeat's_area_A2": 32.0, "the_boundary's_plane_is": "no mirror or glide plane", "disturbed_atoms_per_nm2": 31.3, "net_bonds_missing_per_nm2": 25.0, "shortest_distances_A": {"bicrystal": {"Cu–Cu": 2.35}, "bulk": {"Cu–Cu": 2.53}}}, "structure_at_3.13_guests_per_nm2": {"guest's_place_among_the_atoms_between_counted_from_0": 30, "repeat_in_the_plane_A": [[5.6536, 0.0, 0.0], [0.0, 5.6536, 0.0]], "lower_crystal": {"fills_the_heights_below_A": 2.838, "vectors_A": [[-1.1307, 2.2614, 0.0], [-2.2614, -1.1307, 0.0], [1.6961, -0.5654, 1.7878]], "atoms_A": [["Cu", 3.681, 5.371, 5.52]]}, "atoms_between_A": [["Cu", 1.985, 0.283, 3.736], ["Cu", 5.377, 4.806, 3.734], ["Cu", 3.115, 3.675, 3.736], ["Cu", 0.854, 2.544, 3.736], ["Cu", 4.247, 1.414, 3.736], ["Cu", 3.683, 5.37, 5.528], ["Cu", 1.418, 4.242, 5.528], ["Cu", 4.814, 3.111, 5.528], ["Cu", 2.551, 1.979, 5.527], ["Cu", 0.287, 0.847, 5.528], ["Cu", 4.247, 1.413, 7.314], ["Cu", 1.984, 0.283, 7.314], ["Cu", 0.854, 2.546, 7.314], ["Cu", 3.117, 3.676, 7.314], ["Cu", 5.378, 4.806, 7.327], ["Cu", 2.551, 1.98, 9.096], ["Cu", 3.673, 5.375, 9.106], ["Cu", 1.429, 4.239, 9.107], ["Cu", 4.81, 3.102, 9.107], ["Cu", 0.292, 0.857, 9.106], ["Cu", 5.378, 4.808, 10.844], ["Cu", 3.106, 3.653, 10.907], ["Cu", 0.878, 2.534, 10.907], ["Cu", 1.997, 0.307, 10.908], ["Cu", 4.224, 1.426, 10.908], ["Cu", 1.4, 4.305, 12.651], ["Cu", 4.877, 3.132, 12.652], ["Cu", 3.702, 5.307, 12.654], ["Cu", 0.226, 0.83, 12.654], ["Cu", 2.553, 1.982, 12.867], ["Al", 5.384, 4.812, 14.633], ["Cu", 2.09, 3.659, 14.826], ["Cu", 0.886, 1.517, 14.826], ["Cu", 4.229, 2.456, 14.828], ["Cu", 3.028, 0.316, 14.829], ["Cu", 0.291, 3.138, 16.595], ["Cu", 1.407, 5.373, 16.595], ["Cu", 4.826, 0.836, 16.596], ["Cu", 3.709, 4.255, 16.596], ["Cu", 2.557, 1.988, 16.658], ["Cu", 3.126, 0.283, 18.402], ["Cu", 4.263, 2.555, 18.402], ["Cu", 0.854, 1.42, 18.403], ["Cu", 1.99, 3.692, 18.403], ["Cu", 5.385, 4.814, 18.417], ["Cu", 2.558, 1.988, 20.183], ["Cu", 3.688, 4.247, 20.195], ["Cu", 1.429, 5.382, 20.195], ["Cu", 4.818, 0.858, 20.195], ["Cu", 0.299, 3.118, 20.195], ["Cu", 5.385, 4.815, 21.979], ["Cu", 4.253, 2.552, 21.98], ["Cu", 3.122, 0.294, 21.98], ["Cu", 1.995, 3.683, 21.98], ["Cu", 0.864, 1.425, 21.98], ["Cu", 1.428, 5.38, 23.77], ["Cu", 0.297, 3.12, 23.771], ["Cu", 4.821, 0.858, 23.77], ["Cu", 3.69, 4.251, 23.77], ["Cu", 2.559, 1.989, 23.772]], "upper_crystal": {"fills_the_heights_above_A": 24.668, "vectors_A": [[-2.2614, 1.1307, 0.0], [-1.1307, -2.2614, 0.0], [1.6961, 0.5654, 1.7878]], "atoms_A": [["Cu", -1.964, 4.25, 20.198]]}}, "run_times": ["r²SCAN relaxation between two leads, in our DFT code (100 atoms): 19 s on one H200.", "r²SCAN relaxation of a bicrystal and its third vector, in our DFT code, 2 runs (150 atoms): 115 to 288 s each on 32 vCPUs (AMD EPYC, AMD EPYC 9755).", "r²SCAN relaxation between two leads, in our DFT code, 2 runs (100 to 200 atoms): 148 to 636 s each on 32 vCPUs (AMD EPYC, AMD EPYC 9755).", "r²SCAN transmission in our DFT code (280 atoms): 528 s on one H100.", "PBEsol transmission in our DFT code (280 atoms): 333 s on one H100.", "LAK transmission in our DFT code (280 atoms): 656 s on one H100.", "r²SCAN transmission in our DFT code, 2 runs (140 atoms): 1,951 to 2,017 s each on 32 vCPUs (Intel Xeon).", "PBEsol transmission in our DFT code, 2 runs (140 atoms): 1,786 to 2,868 s each on 32 vCPUs (Intel Xeon).", "LAK transmission in our DFT code, 2 runs (140 atoms): 1,739 to 1,761 s each on 32 vCPUs (AMD EPYC).", "r²SCAN relaxation of a bicrystal and its third vector, in our DFT code, 2 runs (75 atoms): 81 to 216 s each on 16 vCPUs (AMD EPYC, Intel Xeon)."]}